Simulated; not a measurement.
{"property": "core-level binding energies and their shifts (XPS)", "surface": "bare GaN(10-10)", "species": "AlCl3 (aluminium trichloride), after a reaction on the surface. It is split into AlCl2 (bonded to the surface's Ga and N) and Cl (bonded to the surface's Ga). Within the adsorbate 1 Al–Cl bond opened.", "structure_from": "r²SCAN+rVV10 in our DFT code relaxed it, after a search with a learned potential. That search was for the whole adsorbate and met this product on the way, so other products may lie lower, and the barrier to it wasn't calculated. In that functional it lies at -3.55 eV from the clean slab and the free adsorbate.", "series": ["Core levels of the products of the adsorption of the methylaluminium chlorides on bare GaN(10-10), changing the number of Cl", "Core levels of the products of the adsorption of compounds of Al on bare GaN(10-10), changing the ligands", "Core levels of the products of the adsorption of AlCl3 on the bare nonpolar faces of hexagonal semiconductors, changing the compound", "Core levels of the products of the adsorption of AlCl3 on GaN(10-10), changing how the surface is ended"], "slab": "The slab was cut from the bulk crystal, with 4 bilayers and a bare, relaxed back. The lowest 2 are held. Here its cell has 48 Ga, 48 N, Al and 3 Cl in all, on 0.99 nm², which makes 1.01 of the added species per nm².", "definition": "A binding energy is the energy that takes one electron out of that atom's core shell, with the other electrons relaxed and the nuclei held, as in the main line of an X-ray photoelectron spectrum (XPS). It counts from the clean face's vacuum level, with the substrate's own lines held where they are on the clean face, as spectra are aligned in practice. A measured spectrum counts from the sample's Fermi level, and so lies several eV lower, so it's the distances between the lines here, the substrate's included, that compare with one. A shift is this line less the other, so that a positive one is a higher binding energy. Its initial-state part is the change in the depth of the shell's Kohn–Sham level without a hole, and its final-state part is the rest, which is negative where the hole is better screened. Satellites, multiplets and vibrations are left out.", "method": "Plane-wave PAW DFT in VASP 6.6.1, in r²SCAN, HSE06 and PBEsol, all on that one structure, with a cutoff of 450 eV, real-space projectors, Gaussian smearing of 0.05 eV, the Γ point, and the Coulomb kernel cut off across the vacuum. The PAW files are Ga_d, N_GW, Al_GW and Cl_GW. Each energy is the difference of two self-consistent total energies, with and without the hole (ΔSCF). The hole is spherical and has no spin, and the rest of the core is frozen. The runs have no spin. The electron leaves the slab. Our own classical correction turns the thin slab, with a hole in every cell, into a thick solid with one hole. It treats the hole as a charge in a layered dielectric (after Komsa and Pasquarello, Phys. Rev. Lett. 110, 095505, 2013), whose permittivity is the slab's own answer to a field in r²SCAN. With a hole the bands' fillings are held, with few or no empty bands, so VASP's warnings of too few bands and of their order are expected. The energy is minimised until a step gains under 3 meV, or for at most 16 steps (twice, if those still gain over 30), in PBEsol from the ground state's orbitals, and then in each other functional from the last one's. That aims at the state which grows out of the ground state, though where the hole pulls an empty level down, electrons can drift into it. Charges are Bader's, from critic2, and count the hole's own. They're only a rough guide to a shift, since a hole makes its atom's basin swell, and the border between two atoms of one element moves easily. So a species' gain of Bader electrons overstates what the hole draws from the slab, most of all where its atom is bonded to the surface. A bond here is a distance within about 0.4 Å of the sum of two covalent radii.", "scale": "The calculation gives only differences, so each functional is made to match one measured line of each element, which no shift depends on: Al 2p3/2 at 72.7 eV from the Fermi level in aluminium (as given by Preobrajenski et al., 2021), with HSE06 made to match r²SCAN on AlCl3 gas instead; Cl 2p3/2 at 207.39 eV in HCl gas (as given by Beach, 1985); Ga 2p3/2 at 1116.4 eV from the Fermi level in gallium (as given by the X-Ray Data Booklet), with HSE06 made to match r²SCAN on GaMe3 gas instead; N 1s at 405.52 eV in NH3 gas (as given by Jana and Herbert, 2023). ", "known_errors": "Our lab check was on OH, water and small molecules on oxides, half of them on TiO₂. r²SCAN missed 14 measured shifts between two lines of one element in one sample by 0.30 eV on average, or 11% of their mean size (HSE06 by 0.31 eV and PBEsol by 0.29 eV), and by 1.1 at most, and had the right sign in 14 of the 14 of 0.2 eV or more. It missed 4 distances between lines of unlike elements by 0.34 eV on average, or 0.16% (HSE06 by 0.26 eV and PBEsol by 0.53 eV), and by 0.5 at most. That met our own marks. It had no case like this one, with such a species on this sort of substrate, so these values' errors may be larger. The scale of Al and Ga is set in a metallic crystal, and carries over to other materials less well. On such scales r²SCAN's binding energies of gases were off from measurements by -0.1 to +0.1 eV for Sn, -1.2 to -0.3 eV for Ti, -1.1 to -0.3 eV for Cr, +0.3 to +0.4 eV for Fe and +0.2 to +0.9 eV for Co (at most 0.3%), and no other element was tested. A distance between such a line and another element's has that error too, and shifts between like compounds should be surer. On the molecules by which we chose the PAW files, r²SCAN's shifts differed on average from those of all-electron PySCF, whose whole core relaxes, by 0.15 eV for Al (6%; 6 molecules; 0.09 eV in the final-state part alone), 0.09 eV for Cl (3%; 7 molecules; 0.03 eV in the final-state part alone), 0.04 eV for Ga (2%; 4 molecules; 0.29 eV in the final-state part alone) and 0.04 eV for N (1%; 8 molecules; 0.02 eV in the final-state part alone). In tests on a few insulators and semiconductors, a line moved by 0.03 eV on average and 0.16 at most with the holes twice as far apart, at the same coverage (21 holes, in PBEsol); by 0.03 eV on average and 0.10 at most with a thicker slab (9 holes, in PBEsol); by 0.01 eV on average and 0.08 at most with a finer k-mesh (15 holes, in PBEsol); by 0.03 eV on average and 0.13 at most with a cutoff of 600 eV and exact projectors (9 holes, in r²SCAN). Between our thin slabs of one compound, the distance of the substrate's own lines from each other varies by up to about 0.4 eV (0.7 in SrTiO₃). No shift of a surface species from a free molecule was checked against measurements, and such a one also has the error of the face's vacuum level. The lines are for this coverage, and include the field of the species in the other cells. In three PBEsol tests outside metals, a quarter of the coverage moved a line by 0.14 to 0.37 eV, or 14 to 27% of the species' change to the vacuum level. A line also depends on its structure: bonds 0.02 Å shorter moved one molecule's Hf 4f by 0.22 eV.", "substrate": {"about": "Its own lines are of a hole on one atom near the clean slab's middle, which is only 5 Å under its outermost atoms, moved by their initial-state shifts to the mean of that element's atoms there.", "binding_energy_eV": {"Ga 2p3/2": {"r²SCAN": 1121.56, "HSE06": 1121.52, "PBEsol": 1121.49}, "N 1s": {"r²SCAN": 401.79, "HSE06": 401.79, "PBEsol": 402.08}}, "electronic_permittivity_in_the_slab's_middle_in_r²SCAN": 5.9, "change_of_the_vacuum_level_from_the_clean_face's_in_r²SCAN_eV": 0.64}, "lines": [{"line": "Al 2p3/2", "atom": "Al1", "which_is": "Al in AlCl2, bonded to 2 Cl, and to 2 N and Ga of the surface", "atoms_like_it_with_itself": 1, "bond_lengths_ang": {"Cl": [2.14, 2.24], "surface N": [1.9, 1.93], "surface Ga": [2.5]}, "height_over_the_clean_face's_outermost_heavy_atom_ang": 1.3, "binding_energy_eV": {"r²SCAN": 79.77, "HSE06": 79.67, "PBEsol": 79.57}, "shifts": [{"from": "free AlCl3's Al bonded to 3 Cl", "eV": {"r²SCAN": -2.87, "HSE06": -2.96, "PBEsol": -2.84}, "initial-state_part_in_r²SCAN_eV": -1.06, "final-state_part_in_r²SCAN_eV": -1.81}], "in_r²SCAN": {"bader_charge_without_and_with_the_hole_e": [2.39, 2.54], "species'_gain_of_bader_electrons_with_the_hole": 0.46, "correction_for_the_hole's_images_already_included_eV": 3.31}}, {"line": "Cl 2p3/2", "atom": "Cl2", "which_is": "Cl, bonded to Ga of the surface", "atoms_like_it_with_itself": 1, "bond_lengths_ang": {"surface Ga": [2.22]}, "height_over_the_clean_face's_outermost_heavy_atom_ang": 2.0, "binding_energy_eV": {"r²SCAN": 203.06, "HSE06": 202.98, "PBEsol": 203.13}, "shifts": [{"from": "free AlCl3's Cl bonded to Al", "eV": {"r²SCAN": -3.37, "HSE06": -3.45, "PBEsol": -3.31}, "initial-state_part_in_r²SCAN_eV": -1.4, "final-state_part_in_r²SCAN_eV": -1.97}], "in_r²SCAN": {"bader_charge_without_and_with_the_hole_e": [-0.63, 0.07], "species'_gain_of_bader_electrons_with_the_hole": 0.27, "correction_for_the_hole's_images_already_included_eV": 3.41}}, {"line": "Cl 2p3/2", "atom": "Cl3", "which_is": "Cl in AlCl2, bonded to Al, and to Ga of the surface", "atoms_like_it_with_itself": 1, "bond_lengths_ang": {"Al": [2.24], "surface Ga": [2.49]}, "height_over_the_clean_face's_outermost_heavy_atom_ang": 2.3, "binding_energy_eV": {"r²SCAN": 204.61, "HSE06": 204.56, "PBEsol": 204.61}, "shifts": [{"from": "free AlCl3's Cl bonded to Al", "eV": {"r²SCAN": -1.82, "HSE06": -1.86, "PBEsol": -1.83}, "initial-state_part_in_r²SCAN_eV": 0.12, "final-state_part_in_r²SCAN_eV": -1.94}], "in_r²SCAN": {"bader_charge_without_and_with_the_hole_e": [-0.73, 0.0], "species'_gain_of_bader_electrons_with_the_hole": 0.24, "correction_for_the_hole's_images_already_included_eV": 3.43}}, {"line": "Cl 2p3/2", "atom": "Cl4", "which_is": "Cl in AlCl2, bonded to Al", "atoms_like_it_with_itself": 1, "bond_lengths_ang": {"Al": [2.14]}, "height_over_the_clean_face's_outermost_heavy_atom_ang": 2.4, "binding_energy_eV": {"r²SCAN": 204.42, "HSE06": 204.38, "PBEsol": 204.4}, "shifts": [{"from": "free AlCl3's Cl bonded to Al", "eV": {"r²SCAN": -2.01, "HSE06": -2.05, "PBEsol": -2.04}, "initial-state_part_in_r²SCAN_eV": -0.34, "final-state_part_in_r²SCAN_eV": -1.67}], "in_r²SCAN": {"bader_charge_without_and_with_the_hole_e": [-0.8, 0.0], "species'_gain_of_bader_electrons_with_the_hole": 0.18, "correction_for_the_hole's_images_already_included_eV": 3.52}}, {"line": "Ga 2p3/2", "atom": "Ga5", "which_is": "surface Ga bonded to 4 N, and to Al of the species", "atoms_like_it_with_itself": 1, "bond_lengths_ang": {"N": [1.87, 1.93, 1.94, 1.96], "species Al": [2.5]}, "height_over_the_clean_face's_outermost_heavy_atom_ang": -1.1, "binding_energy_eV": {"r²SCAN": 1121.79, "HSE06": 1121.75, "PBEsol": 1121.69}, "shifts": [{"from": "the substrate's own line", "eV": {"r²SCAN": 0.23, "HSE06": 0.24, "PBEsol": 0.2}, "initial-state_part_in_r²SCAN_eV": 0.24, "final-state_part_in_r²SCAN_eV": -0.01}], "in_r²SCAN": {"bader_charge_without_and_with_the_hole_e": [1.56, 1.88], "correction_for_the_hole's_images_already_included_eV": 3.09}}, {"line": "N 1s", "atom": "N6", "which_is": "surface N bonded to 3 Ga, and to Al of the species", "atoms_like_it_with_itself": 2, "bond_lengths_ang": {"Ga": [1.92, 1.94, 1.94], "species Al": [1.9]}, "height_over_the_clean_face's_outermost_heavy_atom_ang": 0.0, "binding_energy_eV": {"r²SCAN": 401.71, "HSE06": 401.73, "PBEsol": 401.98}, "shifts": [{"from": "the substrate's own line", "eV": {"r²SCAN": -0.08, "HSE06": -0.06, "PBEsol": -0.1}, "initial-state_part_in_r²SCAN_eV": -0.35, "final-state_part_in_r²SCAN_eV": 0.27}], "in_r²SCAN": {"bader_charge_without_and_with_the_hole_e": [-1.79, -1.44], "range_of_the_like_atoms'_initial-state_shifts_from_this_one_eV": [0.0, 0.18], "correction_for_the_hole's_images_already_included_eV": 3.15}}, {"line": "Ga 2p3/2", "atom": "Ga7", "which_is": "surface Ga bonded to 3 N, and to Cl of the species", "atoms_like_it_with_itself": 1, "bond_lengths_ang": {"N": [1.93, 1.95, 1.96], "species Cl": [2.22]}, "height_over_the_clean_face's_outermost_heavy_atom_ang": 0.0, "binding_energy_eV": {"r²SCAN": 1122.14, "HSE06": 1122.12, "PBEsol": 1122.01}, "shifts": [{"from": "the substrate's own line", "eV": {"r²SCAN": 0.58, "HSE06": 0.61, "PBEsol": 0.52}, "initial-state_part_in_r²SCAN_eV": 0.39, "final-state_part_in_r²SCAN_eV": 0.19}], "in_r²SCAN": {"bader_charge_without_and_with_the_hole_e": [1.61, 1.91], "correction_for_the_hole's_images_already_included_eV": 3.19}}, {"line": "Ga 2p3/2", "atom": "Ga8", "which_is": "surface Ga bonded to 3 N, and to Cl of the species", "atoms_like_it_with_itself": 1, "bond_lengths_ang": {"N": [1.9, 1.9, 1.92], "species Cl": [2.49]}, "height_over_the_clean_face's_outermost_heavy_atom_ang": -0.1, "binding_energy_eV": {"r²SCAN": 1122.57, "HSE06": 1122.6, "PBEsol": 1122.43}, "shifts": [{"from": "the substrate's own line", "eV": {"r²SCAN": 1.01, "HSE06": 1.08, "PBEsol": 0.94}, "initial-state_part_in_r²SCAN_eV": 0.92, "final-state_part_in_r²SCAN_eV": 0.09}], "in_r²SCAN": {"bader_charge_without_and_with_the_hole_e": [1.59, 1.85], "correction_for_the_hole's_images_already_included_eV": 3.14}}], "agreement_of_the_functionals": {"shifts_whose_sign_they_agree_on": 7, "shifts_whose_sign_they_disagree_on": 0, "other_shifts_within_0.1_eV_of_zero_in_one_or_more": 1, "their_mean_span": "0.08 eV, or 5% of the shifts' mean size"}, "clean_face's_top_atoms'_binding_energies_in_r²SCAN_eV": ["N bonded to 3 Ga, 0.0 Å deep: 400.98", "Ga bonded to 3 N, 0.3 Å deep: 1122.21", "Ga bonded to 4 N, 0.8 Å deep: 1121.22", "N bonded to 4 Ga, 0.9 Å deep: 402.21"], "structure": {"about": "In Å, with z along the outward normal. The atoms with lines are numbered, and the rest of the species and the slab's nearest atoms follow.", "cell_ang": [[10.845, 0.0, 0.0], [-4.937, 9.095, 0.0], [0.0, 0.0, 22.0]], "atoms": ["Al1 0.00 0.00 0.00", "Cl2 3.53 -0.99 0.73", "Cl3 0.28 -2.00 0.97", "Cl4 -0.93 1.58 1.09", "Ga5 -0.12 0.52 -2.45", "N6 -1.12 -0.74 -1.35", "Ga7 2.56 -1.00 -1.27", "Ga8 -0.28 -2.46 -1.41", "N 0.20 -0.10 -4.17", "N -1.35 -3.86 -2.13", "N 1.46 -2.33 -2.18", "N -1.05 2.19 -2.27", "N 4.21 -0.83 -2.26", "N 1.39 0.57 -1.20", "Ga -2.90 -1.02 -2.08", "Ga 1.30 1.26 -4.97", "Ga -1.54 -0.28 -4.97", "Ga 2.62 1.93 -2.02", "Ga 1.15 -1.81 -4.06", "Ga 5.20 0.58 -1.47", "Ga -1.67 -3.28 -4.05", "Ga -1.39 2.82 -4.12", "Ga 0.21 6.56 -2.09", "N -2.60 -1.57 -4.00", "Ga -2.59 5.03 -2.11", "N -3.84 0.67 -2.14", "Ga 3.89 -0.26 -4.08", "Ga -0.46 -5.61 -2.07", "Ga -3.15 -3.94 -1.53", "N -0.89 5.23 -1.35", "Ga -2.81 2.14 -1.51", "Ga -0.06 3.65 -1.55"]}, "run_times": ["the ground state of a slab in VASP, in PBEsol and then r²SCAN and then HSE06, with its answer to a field (100 atoms): 1,375 s on 16 vCPUs (AMD EPYC).", "a core hole of a slab in VASP, in PBEsol and then r²SCAN and then HSE06, 8 runs (100 atoms): 686 to 1,716 s each on 16 vCPUs (AMD EPYC, Intel Xeon)."]}